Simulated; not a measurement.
{"formula": "C12H12N2O5SZn", "space_group": "P-1", "property": "band gap", "method": {"name": "HSE06, without phonons or spin–orbit coupling, but for the values that name the coupling", "program": "dft", "known_error": ""}, "notes": ["Coordinates of k are in the reciprocal axes of the conventional cell."], "caution": "The crystal's structure or ground state is in some doubt; see the notes after the results.", "values": {"band_gap_eV": 3.36, "gap_type": "indirect", "valence_top_at": "zone-boundary point k = (0.5, 0.5, 0.5)", "conduction_bottom_at": "Γ", "least_direct_gap_eV": 3.42, "least_direct_gap_at": "zone-boundary point k = (0.5, 0.5, 0)", "band_gap_with_spin_orbit_eV": 3.36}, "structure": {"cell": {"a": 6.936, "b": 10.091, "c": 10.332, "alpha": 65.42, "beta": 79.66, "gamma": 76.09}, "sites": [["N", "2i", 0.2096, 0.2679, 0.1775], ["N", "2i", 0.2185, 0.3292, 0.4067], ["H", "2i", 0.1249, 0.0223, 0.7856], ["H", "2i", 0.1036, 0.9482, 0.9516], ["H", "2i", 0.1983, 0.1206, 0.0903], ["H", "2i", 0.2172, 0.2619, 0.6233], ["H", "2i", 0.2282, 0.3018, 0.8399], ["H", "2i", 0.2597, 0.5092, 0.6067], ["H", "2i", 0.2567, 0.5631, 0.7921], ["H", "2i", 0.2836, 0.7139, 0.3689], ["H", "2i", 0.2958, 0.7419, 0.891], ["H", "2i", 0.3088, 0.7964, 0.1033], ["H", "2i", 0.3946, 0.0634, 0.8455], ["H", "2i", 0.4385, 0.9221, 0.2778], ["Zn", "2i", 0.1355, 0.1521, 0.3961], ["C", "2i", 0.2099, 0.2339, 0.0666], ["C", "2i", 0.228, 0.3371, 0.9255], ["C", "2i", 0.2293, 0.3542, 0.5211], ["C", "2i", 0.2316, 0.4059, 0.1538], ["C", "2i", 0.2362, 0.4386, 0.2757], ["C", "2i", 0.2465, 0.4788, 0.8997], ["C", "2i", 0.2539, 0.4917, 0.5112], ["C", "2i", 0.251, 0.5168, 1.0155], ["C", "2i", 0.2607, 0.5809, 0.2557], ["C", "2i", 0.2672, 0.6058, 0.379], ["C", "2i", 0.2757, 0.6596, 0.9988], ["C", "2i", 0.2807, 0.6908, 0.1141], ["O", "2i", 0.1297, 0.0382, 0.8729], ["O", "2i", 0.1357, 1.0044, 0.6274], ["O", "2i", 0.1558, 0.7698, 0.6088], ["O", "2i", 0.3336, -0.0369, 0.432], ["O", "2i", 0.5207, 0.0979, 0.8086], ["S", "2i", 0.286, 0.8798, 0.5942]], "relaxed_in": "r²SCAN+rVV10", "starting_structure": "a measured one from the Crystallography Open Database"}, "ground_state": {"method": "r²SCAN+rVV10", "program": "dft", "energy_above_hull_meV_per_atom": 204, "band_gap_eV": 2.39, "magnetic_order": "none"}, "notes_on_the_results": {"notes": ["Spin–orbit coupling doesn't change the gap in r²SCAN on this structure, and so is taken not to change HSE06's.", "The remaining notes are on the crystal's structure and ground state.", "The crystal's relaxation moved far from the starting structure.", "Its volume ends 8% smaller and its cell's a ends 8% shorter than in the measured structure from which it began. The calculation leaves out thermal and zero-point expansion."]}, "run_times": {"this_property": ["HSE06 single point with band energies (66 atoms, 18 k-points, bands at 6 k-points): 60 s on 32 vCPUs (Intel Xeon).", "r²SCAN single point, 2 runs (66 atoms): 12 s (18 k-points) and 17 s (72 k-points) on 16 vCPUs.", "r²SCAN single point with band energies, 2 runs (66 atoms, 18 k-points): 25 s (bands at 53 k-points) and 44 s (bands at 65 k-points) on 16 vCPUs (Intel Xeon).", "r²SCAN+SOC single point with band energies (66 atoms, 18 k-points, with a search for the band edges over many further k-points): 53 s on 16 vCPUs (Intel Xeon).", "Together these used 72 vCPU-minutes.", "Of these, the runs added for a study of the band edges with spin–orbit coupling (methods run: r²SCAN, r²SCAN+SOC) used 40 vCPU-minutes.", "A calculation may also rest on runs that weren't added for it."]}}